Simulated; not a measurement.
{"series": "Core levels of the products of the adsorption of compounds of Ga on bare Ir(111)", "what_changes": "the ligands", "about": "These values are gathered from the members' own records, and the series may have further members that aren't given here. A pair of members is compared in the methods that have both. The methods disagree on it if two put it in opposite orders, each by more than any stated margin, and it's otherwise too close to tell if one is within that margin. Signs are counted likewise. A percentage is null where the mean size is within the margin. Agreement between methods doesn't show that they're right.", "quantities": [{"quantity": "Ga 2p3/2 binding energy from the Fermi level, in eV", "methods_and_checks": ["Plane-wave PAW DFT in VASP 6.6.1, as the difference of total energies with and without a core hole, corrected on a surface for the hole's periodic images. Each functional takes the same structure, which r²SCAN+rVV10 in our DFT code relaxed, mostly from a learned potential's proposal. Each element's binding energies are tied to one measured line, so the functionals' agreement on their size shows little, and it's their changes between members that test them. The runs have a frozen core, and on our test molecules r²SCAN's 2p shifts of Al, Si, P and S were on average 6 to 7% larger than all-electron PySCF's, by up to 0.6 eV, and some metals' were off by as large a share or more. A small shift whose initial- and final-state parts nearly cancel can be off by a larger one. A member with unlike atoms of an element gives the sort that its note names. Unless the quantity names an element, that atom can be of another element from one member to the next, as the one that binds comes first. Outside metals each face has its own zero, its vacuum level, so a change of binding energy between faces includes that of their potentials, and spectra wouldn't show it as it stands. Members can differ in their site and coverage, and their own records have the known errors."], "members": [{"member": "GaCl3", "note": "2p3/2 of Ga in Cl2Ga, bonded to 2 Cl, and to 2 Ir of the surface; its sort is unchecked against measurements", "r²SCAN": 1116.51, "RPBE": 1116.48, "PBEsol": 1116.45}, {"member": "GaMe3", "note": "2p3/2 of Ga in CH3Ga, bonded to C, and to 3 Ir of the surface; its sort is unchecked against measurements", "r²SCAN": 1116.11, "RPBE": 1116.13, "PBEsol": 1116.11}, {"member": "GaEt3", "note": "2p3/2 of Ga in C2H5Ga, bonded to C, and to 3 Ir of the surface; its sort is unchecked against measurements", "r²SCAN": 1116.06, "RPBE": 1116.09, "PBEsol": 1116.07}], "agreement": {"margin": 0.1, "all methods": {"on_each_member's_sign": {"agree": 3, "disagree": 0}, "on_each_pair's_order": {"agree": 2, "disagree": 0, "too_close_to_tell": 1}}, "RPBE against r²SCAN": {"on_each_member's_sign": {"agree": 3, "disagree": 0}, "on_each_pair's_order": {"agree": 2, "disagree": 0, "too_close_to_tell": 1}, "mean_difference": 0.00667, "mean_absolute_difference_as_percent_of_the_mean_size": 0.0, "mean_absolute_difference_in_changes_between_members_as_percent_of_their_mean_size": 13.3}, "PBEsol against r²SCAN": {"on_each_member's_sign": {"agree": 3, "disagree": 0}, "on_each_pair's_order": {"agree": 2, "disagree": 0, "too_close_to_tell": 1}, "mean_difference": -0.0167, "mean_absolute_difference_as_percent_of_the_mean_size": 0.0, "mean_absolute_difference_in_changes_between_members_as_percent_of_their_mean_size": 15.6}}}, {"quantity": "shift from the substrate's own line, of a surface atom that the species has changed, in eV", "methods_and_checks": ["Plane-wave PAW DFT in VASP 6.6.1, as the difference of total energies with and without a core hole, corrected on a surface for the hole's periodic images. Each functional takes the same structure, which r²SCAN+rVV10 in our DFT code relaxed, mostly from a learned potential's proposal. Each element's binding energies are tied to one measured line, so the functionals' agreement on their size shows little, and it's their changes between members that test them. The runs have a frozen core, and on our test molecules r²SCAN's 2p shifts of Al, Si, P and S were on average 6 to 7% larger than all-electron PySCF's, by up to 0.6 eV, and some metals' were off by as large a share or more. A small shift whose initial- and final-state parts nearly cancel can be off by a larger one. A member with unlike atoms of an element gives the sort that its note names. Unless the quantity names an element, that atom can be of another element from one member to the next, as the one that binds comes first. Outside metals each face has its own zero, its vacuum level, so a change of binding energy between faces includes that of their potentials, and spectra wouldn't show it as it stands. Members can differ in their site and coverage, and their own records have the known errors."], "members": [{"member": "GaCl3", "note": "4f7/2 of surface Ir bonded to 9 Ir, and to Cl of the species; its sort is unchecked against measurements", "r²SCAN": -0.34, "RPBE": -0.33, "PBEsol": -0.32}, {"member": "GaMe3", "note": "4f7/2 of surface Ir bonded to 9 Ir, and to C of the species; its sort is unchecked against measurements", "r²SCAN": -0.32, "RPBE": -0.31, "PBEsol": -0.31}, {"member": "GaEt3", "note": "4f7/2 of surface Ir bonded to 9 Ir, and to C of the species; its sort is unchecked against measurements", "r²SCAN": -0.35, "RPBE": -0.34, "PBEsol": -0.34}], "agreement": {"margin": 0.1, "all methods": {"on_each_member's_sign": {"agree": 3, "disagree": 0}, "on_each_pair's_order": {"agree": 0, "disagree": 0, "too_close_to_tell": 3}}, "RPBE against r²SCAN": {"on_each_member's_sign": {"agree": 3, "disagree": 0}, "on_each_pair's_order": {"agree": 0, "disagree": 0, "too_close_to_tell": 3}, "mean_difference": 0.01, "mean_absolute_difference_as_percent_of_the_mean_size": 3.0, "mean_absolute_difference_in_changes_between_members_as_percent_of_their_mean_size": null}, "PBEsol against r²SCAN": {"on_each_member's_sign": {"agree": 3, "disagree": 0}, "on_each_pair's_order": {"agree": 0, "disagree": 0, "too_close_to_tell": 3}, "mean_difference": 0.0133, "mean_absolute_difference_as_percent_of_the_mean_size": 4.0, "mean_absolute_difference_in_changes_between_members_as_percent_of_their_mean_size": null}}}, {"quantity": "shift of the named atom's line from the free molecule's, in eV", "methods_and_checks": ["Plane-wave PAW DFT in VASP 6.6.1, as the difference of total energies with and without a core hole, corrected on a surface for the hole's periodic images. Each functional takes the same structure, which r²SCAN+rVV10 in our DFT code relaxed, mostly from a learned potential's proposal. Each element's binding energies are tied to one measured line, so the functionals' agreement on their size shows little, and it's their changes between members that test them. The runs have a frozen core, and on our test molecules r²SCAN's 2p shifts of Al, Si, P and S were on average 6 to 7% larger than all-electron PySCF's, by up to 0.6 eV, and some metals' were off by as large a share or more. A small shift whose initial- and final-state parts nearly cancel can be off by a larger one. A member with unlike atoms of an element gives the sort that its note names. Unless the quantity names an element, that atom can be of another element from one member to the next, as the one that binds comes first. Outside metals each face has its own zero, its vacuum level, so a change of binding energy between faces includes that of their potentials, and spectra wouldn't show it as it stands. Members can differ in their site and coverage, and their own records have the known errors."], "members": [{"member": "GaMe3", "note": "2p3/2 of Ga in CH3Ga, bonded to C, and to 3 Ir of the surface; counted from free GaMe3's Ga bonded to 3 C; its sort is unchecked against measurements", "r²SCAN": -1.49, "RPBE": -1.52, "PBEsol": -1.31}, {"member": "GaEt3", "note": "2p3/2 of Ga in C2H5Ga, bonded to C, and to 3 Ir of the surface; counted from free GaEt3's Ga bonded to 3 C; its sort is unchecked against measurements", "r²SCAN": -1.14, "RPBE": -1.17, "PBEsol": -0.95}], "agreement": {"margin": 0.1, "all methods": {"on_each_member's_sign": {"agree": 2, "disagree": 0}, "on_each_pair's_order": {"agree": 1, "disagree": 0}}, "RPBE against r²SCAN": {"on_each_member's_sign": {"agree": 2, "disagree": 0}, "on_each_pair's_order": {"agree": 1, "disagree": 0}, "mean_difference": -0.03, "mean_absolute_difference_as_percent_of_the_mean_size": 2.3, "mean_absolute_difference_in_changes_between_members_as_percent_of_their_mean_size": 0.0}, "PBEsol against r²SCAN": {"on_each_member's_sign": {"agree": 2, "disagree": 0}, "on_each_pair's_order": {"agree": 1, "disagree": 0}, "mean_difference": 0.185, "mean_absolute_difference_as_percent_of_the_mean_size": 14.1, "mean_absolute_difference_in_changes_between_members_as_percent_of_their_mean_size": 2.9}}}, {"quantity": "C 1s binding energy from the Fermi level, in eV", "methods_and_checks": ["Plane-wave PAW DFT in VASP 6.6.1, as the difference of total energies with and without a core hole, corrected on a surface for the hole's periodic images. Each functional takes the same structure, which r²SCAN+rVV10 in our DFT code relaxed, mostly from a learned potential's proposal. Each element's binding energies are tied to one measured line, so the functionals' agreement on their size shows little, and it's their changes between members that test them. The runs have a frozen core, and on our test molecules r²SCAN's 2p shifts of Al, Si, P and S were on average 6 to 7% larger than all-electron PySCF's, by up to 0.6 eV, and some metals' were off by as large a share or more. A small shift whose initial- and final-state parts nearly cancel can be off by a larger one. A member with unlike atoms of an element gives the sort that its note names. Unless the quantity names an element, that atom can be of another element from one member to the next, as the one that binds comes first. Outside metals each face has its own zero, its vacuum level, so a change of binding energy between faces includes that of their potentials, and spectra wouldn't show it as it stands. Members can differ in their site and coverage, and their own records have the known errors."], "members": [{"member": "GaMe3", "note": "1s of C in CH3, bonded to 3 H, and to Ir of the surface; its sort is unchecked against measurements", "r²SCAN": 282.68, "RPBE": 282.8, "PBEsol": 282.8}, {"member": "GaEt3", "note": "1s of C in C2H5, bonded to 2 H and C, and to Ir of the surface; its sort is unchecked against measurements", "r²SCAN": 282.96, "RPBE": 283.06, "PBEsol": 283.11}], "agreement": {"margin": 0.1, "all methods": {"on_each_member's_sign": {"agree": 2, "disagree": 0}, "on_each_pair's_order": {"agree": 1, "disagree": 0}}, "RPBE against r²SCAN": {"on_each_member's_sign": {"agree": 2, "disagree": 0}, "on_each_pair's_order": {"agree": 1, "disagree": 0}, "mean_difference": 0.11, "mean_absolute_difference_as_percent_of_the_mean_size": 0.0, "mean_absolute_difference_in_changes_between_members_as_percent_of_their_mean_size": 7.1}, "PBEsol against r²SCAN": {"on_each_member's_sign": {"agree": 2, "disagree": 0}, "on_each_pair's_order": {"agree": 1, "disagree": 0}, "mean_difference": 0.135, "mean_absolute_difference_as_percent_of_the_mean_size": 0.0, "mean_absolute_difference_in_changes_between_members_as_percent_of_their_mean_size": 10.7}}}]}